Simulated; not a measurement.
{"formula": "BiMn(BO3)2", "space_group": "P-1", "property": "refractive index and optical absorption", "method": {"name": "r²SCAN+U by independent particles, moved to HSE06's gap, without excitons, local fields, phonons or spin–orbit coupling", "program": "dft", "known_error": "We have no test on magnets, and in our tests on 54 other crystals with direct gaps over 1.2 eV, it missed the refractive index measured below the gap by 3% on average."}, "notes": ["The onsets share the error of HSE06's gap. In our tests on 44 magnetic insulators of 3d metals, HSE06 missed the measured gap, mostly an edge of absorption, by 0.7 eV on average, and was usually too wide.", "The remaining notes are on the crystal's structure and ground state.", "In our tests on oxides, the gap in r²SCAN with a U missed measured ones by 0.5 eV on average, and was about as often too wide as too narrow.", "r²SCAN+U can choose the wrong magnetic order, or give one to a crystal that really has none.", "With a U, an order of the d orbitals can distort a crystal far more than it really does."], "caution": "Some of these results are doubtful; see the notes after them.", "structure": {"cell": {"a": 4.756, "b": 4.885, "c": 5.881, "alpha": 90.99, "beta": 111.99, "gamma": 117.88}, "sites": [["Bi", "1a", 0, 0, 0], ["Mn", "1g", 0, 0.5, 0.5], ["B", "2i", 0.4861, 0.2521, 0.7189], ["O", "2i", 0.2179, 0.4881, 0.2813], ["O", "2i", 0.22, 0.2963, 0.7231], ["O", "2i", 0.4629, 0.9671, 0.7385]], "relaxed_in": "r²SCAN+U (U = 1.7 eV on Mn)", "starting_structure": "a calculated one from the Alexandria database"}, "values": {"refractive_index_at_long_wavelengths": 2.08, "electronic_permittivity": 4.31, "refractive_index_at_589_nm": 2.16, "refractive_index_at_589_nm_by_polarisation": {"at 63° from b": 2.0, "at 30° from c": 2.19, "at 27° from b": 2.27}, "birefringence_at_long_wavelengths": 0.219, "birefringence_at_589_nm": 0.277, "abbe_number": null, "onset_of_direct_absorption_at_1_per_μm_eV": 2.69, "onset_above_band_gap_eV": 0.33, "onset_of_direct_absorption_at_10_per_μm_eV": 3.5, "direct_absorption_at_589_nm_per_μm": 0, "efficiency_of_an_ideal_solar_cell_0.5_μm_thick_by_direct_absorption_percent": 7.0}, "ground_state": {"method": "r²SCAN+U", "program": "dft", "energy_above_hull_meV_per_atom": 23, "magnetic_order": "antiferromagnetic"}, "notes_on_the_results": {"notes": ["Every transition is moved up by 1.36 eV, which makes the least direct gap 2.61 eV, as in HSE06. The band gap in HSE06 is 2.36 eV, and without phonons nothing is absorbed between the two.", "The transition across r²SCAN+U's least direct gap is weak: its Kane energy 2|p|²/m is 0.03 eV, as a mean over polarisations. No transition at that point up to 3.0 eV higher has a mean Kane energy of 1 eV.", "Some polarisation reaches 1 per μm at 2.62 eV, and at 3.43 eV all of them do, a spread of 0.81 eV. The first polarisation lies at 16° from b and the last at 43° from a, 85° apart. In between, the strongest absorption falls back to 1.9 per μm, at 3.01 eV.", "Up to 10 eV, the mean ε₂, smoothed, has peaks of 1.8 at 3.6 eV, 1.8 at 4.4 eV, 5.7 at 7.0 eV and 5.6 at 8.0 eV.", "The mean index rises by 0.0888 from 656 to 486 nm, for an Abbe number of 13.0, which doesn't count, since the crystal absorbs at or near those wavelengths.", "Sunlight (AM1.5G) offers 8.1 mA/cm² above the band gap of 2.36 eV, of which a film 500 nm thick on a mirror, with no reflection at its front, absorbs 3.7 by direct transitions. With only the radiative loss of a perfect absorber with that gap, a film's efficiency would be 7.0%. That is as uncertain as the absorption near the edge.", "The shift exceeds the gap that it corrects, so the strength of the absorption near the edge is uncertain. Where that absorption is strong, the index is uncertain too, even at long wavelengths. In a magnet one shift for all transitions is crude, and those within an ion's own shell, which colour many such crystals, are missing. If p, d or f levels of Bi form a band edge, spin–orbit coupling mixes them, which can brighten a weak or forbidden transition, though not one that parity forbids, and can shrink the spread between polarisations.", "The remaining notes are on the crystal's structure and ground state.", "The crystal's relaxation began in space group R-3 with 10 atoms in the primitive cell, and didn't keep that symmetry."]}, "run_times": {"this_property": ["HSE06 single point with band energies (20 atoms, 45 k-points, bands at 8 k-points, spin-polarised): 38 s on 16 vCPUs (AMD EPYC).", "r²SCAN+U single point with independent-particle optics, 2 runs (20 atoms, 192 k-points, spin-polarised): 57 s (1 k-point for the optics, 35 empty bands) and 20 min (62 empty bands) on 16 vCPUs (AMD EPYC).", "Together these used 5.7 vCPU-hours."]}}